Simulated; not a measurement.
{"formula": "LuMg2Cr3S8", "space_group": "R-3m", "property": "relaxed structure and formation energy", "method": {"name": "r²SCAN", "program": "dft", "known_error": "On compounds other than oxides and halides in our tests, it missed measured formation enthalpies by 0.06 eV per atom and volumes by 1.6% on average. Its competing phases and elements may have used any of our builds. Put on one zero, their energies agreed within 0.13 meV per atom in nine of ten, but about one magnetic run in fifty ended in another state."}, "notes": ["A learned potential took the relaxation's first steps, and DFT finished it. No distortion of lower symmetry was looked for, except any that an order of spins or orbitals brings, so the crystal may be unstable against one.", "The hull is built from a list of measured and predicted phases of these elements, in the same method. Most of those were relaxed by a learned potential and then loosely by DFT, which in a few left the potential's cell as it was.", "In our tests the cohesive energies of 22 transition metals missed by 0.4 eV per atom on average, and a compound carries its elements' errors in proportion.", "A label such as S1 counts that element's sites, in the structure's order.", "Our list of phases has no other structure of this formula, so none was compared.", "The relaxed crystal is itself among the listed phases, one from the Materials Project.", "Its gap is called direct or indirect in the zone of the magnetic cell, which is twice as large as the crystal's primitive cell and folds its bands.", "r²SCAN can choose the wrong magnetic order, or give one to a crystal that really has none."], "caution": "Some of these results are doubtful; see the notes after them.", "structure": {"cell": {"a": 7.309, "c": 18.107}, "sites": [["Lu", "3a", 0, 0, 0], ["Mg", "6c", 0, 0, 0.3755], ["Cr", "9d", 0.5, 0, 0.5], ["S", "6c", 0, 0, 0.2374], ["S", "18h", 0.1573, 0.8427, 0.0944]], "relaxed_in": "r²SCAN", "before_relaxation": {"source": "a calculated one from the Materials Project", "space_group": "R-3m", "cell": {"a": 7.346, "c": 18.06}, "sites": [["Lu", "3a", 0, 0, 0], ["Mg", "6c", 0, 0, 0.3761], ["Cr", "9d", 0.5, 0, 0.5], ["S", "6c", 0, 0, 0.2363], ["S", "18h", 0.1569, 0.8431, 0.095]]}}, "values": {"formation_energy_eV_per_atom": -1.437, "energy_above_hull_meV_per_atom": 37, "cohesive_energy_eV_per_atom": 4.43, "band_gap_eV": 1.78, "gap_is_direct": false, "least_direct_gap_eV": 1.86, "density_g_per_cm3": 3.78, "volume_Å3_per_atom": 19.95, "magnetic_order": "antiferromagnetic", "kind_of_order_is_decided_in_this_method": true, "net_moment_μB_per_formula_unit": 0.0, "dimensions_of_bonding": 3, "is_polar": false, "nearest_neighbours_Å": {"Mg–S": 2.42, "Cr–S": 2.44, "Lu–S": 2.62}, "neighbours": {"Lu": "6 S at 2.62 Å [LuS₆ octahedron, angles 82 to 98°]", "Mg": "4 S (3 at 2.42 and 1 at 2.50 Å) [MgS₄ tetrahedron, angles 106 to 113°]", "Cr": "6 S (4 at 2.44 and 2 at 2.47 Å) [CrS₆ octahedron, angles 84 to 96°]", "S1": "3 Cr at 2.47 Å and 1 Mg at 2.50 Å", "S2": "1 Mg at 2.42 Å, 2 Cr at 2.44 Å and 1 Lu at 2.62 Å"}, "shortest_distances_of_other_pairs_Å": {"Cr–Cr": 3.65, "Lu–Cr": 3.68}, "lowest_mixture_of_other_formulas": [{"formula": "MgCr2S4", "space_group": "Fd-3m", "share_of_atoms": 0.75, "formation_energy_eV_per_atom": -1.248, "structure_is_from": "the Materials Project"}, {"formula": "Lu2MgS4", "space_group": "Fd-3m", "share_of_atoms": 0.25, "formation_energy_eV_per_atom": -2.153, "structure_is_from": "the Materials Project"}], "energy_above_that_mixture_meV_per_atom": 37}, "notes_on_the_results": {"notes": ["Through its 6 S, Lu shares edges with 6 Cr, and corners with 6 Mg. Through its 4 S, Mg shares corners with 3 Lu and 9 Cr. Through its 6 S, Cr shares edges with 2 Lu and 4 Cr, and corners with 6 Mg.", "The formation energy is relative to hcp Lu (ferromagnetic in r²SCAN, unlike the real metal; the moments lower that metal by about 25 meV per Lu atom), hcp Mg, antiferromagnetic bcc Cr and orthorhombic S₈.", "Without a U, the gap in r²SCAN of a compound with moments on an open d shell can be several times too narrow."]}, "run_times": {"relaxation_and_ground_state": ["r²SCAN single point, 3 runs (14 atoms, spin-polarised): from 13 s (50 k-points) to 28 s (150 k-points) on 4 vCPUs (Intel Xeon), summing to 60 s.", "r²SCAN relaxation (14 atoms, 50 k-points, spin-polarised, 5 steps): 35 s on 4 vCPUs (Intel Xeon Platinum 8259CL).", "r²SCAN single point, 5 runs (light settings): from 6 s (14 atoms, 50 k-points) to 23 s (28 atoms, 25 k-points, spin-polarised) on 4 vCPUs, summing to 67 s.", "r²SCAN single point, 5 runs (28 atoms, spin-polarised): from 7 s (25 k-points, light settings) to 17 s (75 k-points) on 16 vCPUs, summing to 58 s.", "r²SCAN single point with band energies, 3 runs (28 atoms, 75 k-points, spin-polarised): from 48 s (bands at 28 k-points) to 1.7 min (bands at 26 k-points) on 4 vCPUs (Intel Xeon), summing to 3.5 min.", "Together these used 40 vCPU-minutes."]}}